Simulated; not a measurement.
{"formula": "NdIr3", "space_group": "R-3m", "property": "plasma frequency and Fermi velocity", "method": {"name": "r²SCAN", "program": "Our DFT code and BoltzTraP2 26.3.1", "known_error": "In our tests on 28 metals, its plasma frequencies missed the measured ones by 13% in the median and were mostly too high, most of all in the magnets Fe and FeSn, at 1.7 and 2.6 times the measured."}, "notes": ["BoltzTraP2 interpolated the bands from 663 irreducible k-points. The sums over the Fermi surface are at 300 K, without spin–orbit coupling. The plasma frequency is Drude's, unscreened. All electrons are taken to have one mean free path λ, which isn't calculated. Correlations that make electrons heavier are left out.", "The remaining notes are on the crystal's structure and ground state.", "Nd is calculated as trivalent, with its 4f electrons held in the core, so their moment and levels are left out. Its PAW file is pslibrary's, regenerated with an added f projector that was set by agreement with VASP.", "The ground state's values with spin–orbit coupling are our DFT code's without it, plus the changes that VASP finds in r²SCAN, since our DFT code can't add it with our PAW files that hold 4f electrons in the core."], "caution": "The crystal's structure or ground state is in some doubt; see the notes after the results.", "values": {"plasma_frequency_eV": 2.99, "rms_fermi_velocity_1e5_m_per_s": 2.74, "resistivity_times_mean_free_path_1e-16_ohm_m2": 16.3, "lowest_plasma_frequency_eV": 2.89, "highest_plasma_frequency_eV": 3.18, "resistivity_times_mean_free_path_along_best_axis_1e-16_ohm_m2": 15.7, "resistivity_times_mean_free_path_along_worst_axis_1e-16_ohm_m2": 16.5}, "structure": {"cell": {"a": 5.349, "c": 26.4}, "sites": [["Nd", "3a", 0, 0, 0], ["Nd", "6c", 0, 0, 0.1395], ["Ir", "3b", 0, 0, 0.5], ["Ir", "6c", 0, 0, 0.3318], ["Ir", "18h", 0.1646, 0.8354, 0.4139]], "relaxed_in": "r²SCAN", "starting_structure": "a calculated one from the Materials Project"}, "ground_state": {"method": "r²SCAN", "program": "our DFT code", "energy_above_hull_meV_per_atom": 0, "magnetic_order_without_4f_moments": "none"}, "notes_on_the_results": {"notes": ["The plasma frequency is 2.89 eV in the ab plane and 3.18 along c, with a root mean square of 2.99. On their own k-mesh, these sums have 0.83 states per eV and atom at the Fermi level.", "The resistivity times λ is 16.5 × 10⁻¹⁶ Ω m² in the ab plane and 15.7 along c, with a harmonic mean of 16.3.", "The remaining notes are on the crystal's structure and ground state.", "Learned potentials relaxed some other structures of this formula and put them higher, and DFT didn't calculate them, so one may still be lower."]}, "run_times": {"this_property": ["Our DFT code, r²SCAN single point with band energies (12 atoms, 242 k-points, bands at 48 k-points): 25 s on 4 vCPUs (AMD EPYC).", "Our DFT code, r²SCAN single point with band energies, 6 runs (12 atoms, 242 k-points): from 10 s (bands at 98 k-points) to 35 s (bands at 663 k-points) on 16 vCPUs (AMD EPYC), summing to 2.1 min.", "BoltzTraP2, band interpolation and Boltzmann transport, 4 runs (12 atoms, 10 bands): from 4 s (98 irreducible k-points) to 8 s (663 irreducible k-points) on 4 vCPUs (AMD EPYC), summing to 21 s.", "Together these used 37 vCPU-minutes."]}}